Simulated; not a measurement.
{"formula": "C26H26Cl4P2W", "space_group": "P-1", "property": "magnetic ground state among collinear orders", "method": {"name": "r²SCAN+rVV10", "program": "dft", "known_error": "On insulators without a U in our tests, it told rightly whether a magnet has a net moment or is an antiferromagnet in 124 of 135, missed measured ordered moments by 0.4 μB on average, and gave an order to 9 of 22 that really have none. Its competing phases and elements may have used any of our builds. Put on one zero, their energies agreed within 0.13 meV per atom in nine of ten, but about one magnetic run in fifty ended in another state."}, "notes": ["The moments are spins alone, and a site's is that within a sphere whose radius is about 0.4 of its atom's shortest bond.", "A label such as Cl1 counts that element's sites, in the structure's order.", "The values with spin–orbit coupling rest on a further run, with no atom moved and the spins started along c. All the others leave it out.", "Without a U, the gap in r²SCAN+rVV10 of a compound with moments on an open d shell can be several times too narrow.", "The magnetic orders were compared without spin–orbit coupling, which is strong on W, and can change which is lowest."], "caution": "Some of these results are doubtful; see the notes after them.", "structure": {"cell": {"a": 8.717, "b": 9.428, "c": 9.711, "alpha": 66.83, "beta": 89.39, "gamma": 62.9}, "sites": [["W", "1a", 0, 0, 0], ["C", "2i", 0.0736, 0.4234, 0.8193], ["C", "2i", 0.0754, 0.7152, 0.4039], ["C", "2i", 0.1265, 0.5398, 0.8251], ["C", "2i", 0.1778, 0.2936, 0.7717], ["C", "2i", 0.259, 0.9775, 0.5757], ["C", "2i", 0.2802, 0.9901, 0.712], ["C", "2i", 0.2841, 0.5278, 0.7844], ["C", "2i", 0.3342, 0.2841, 0.7289], ["C", "2i", 0.3865, 0.401, 0.7349], ["C", "2i", 0.3997, 0.8553, 0.5422], ["C", "2i", 0.4162, 0.2411, 0.2211], ["C", "2i", 0.4434, 0.8781, 0.8144], ["C", "2i", 0.4379, 0.2525, 0.3574], ["P", "2i", 0.1027, 0.1447, 0.7636], ["H", "2i", 0.0476, 0.5685, 0.1463], ["H", "2i", 0.0337, 0.6479, 0.5035], ["H", "2i", 0.0452, 0.6396, 0.8626], ["H", "2i", 0.1229, 0.7936, 0.428], ["H", "2i", 0.1345, 0.0632, 0.4939], ["H", "2i", 0.1832, 0.6175, 0.3777], ["H", "2i", 0.2904, 0.3249, 0.1413], ["H", "2i", 0.3267, 0.6164, 0.7923], ["H", "2i", 0.3276, 0.3449, 0.3856], ["H", "2i", 0.3809, 0.8473, 0.436], ["H", "2i", 0.4166, 0.1841, 0.6925], ["H", "2i", 0.4613, 0.885, 0.9215], ["H", "2i", 0.5094, 0.3906, 0.7028], ["Cl", "2i", 0.1784, 0.0307, 0.1541], ["Cl", "2i", 0.2315, 0.7174, 0.0515]], "relaxed_in": "r²SCAN+rVV10", "starting_structure": "a measured one from the Crystallography Open Database"}, "values": {"magnetic_order": "ferromagnetic", "kind_of_order_is_decided_in_this_method": false, "net_moment_μB_per_formula_unit": 2.0, "magnetisation_T": 0.036, "site_moments_μB": {"W": 1.04, "Cl1": 0.05, "Cl2": 0.05}, "with_spin_orbit": {"sizes_of_spin_moments_μB": {"W": 1.02}, "net_spin_moment_μB_per_formula_unit": 1.97}, "without_it_on_the_same_k_points": {"sizes_of_spin_moments_μB": {"W": 1.04}, "net_spin_moment_μB_per_formula_unit": 2.0}, "list_of_orders": [{"order": "spins opposed in all of the W–W pairs at 8.72 Å, none at 9.43 Å and all at 9.71 Å", "energy_meV_per_magnetic_atom": -0.1}, {"order": "spins opposed in all of the W–W pairs at 8.72 Å, none at 9.43 Å and none at 9.71 Å", "energy_meV_per_magnetic_atom": -0.1}, {"order": "spins opposed in none of the W–W pairs at 8.72 Å, all at 9.43 Å and none at 9.71 Å", "energy_meV_per_magnetic_atom": -0.1}, {"order": "spins opposed in none of the W–W pairs at 8.72 Å, all at 9.43 Å and all at 9.71 Å", "energy_meV_per_magnetic_atom": -0.1}, {"order": "parallel spins", "energy_meV_per_magnetic_atom": 0}]}, "ground_state": {"method": "r²SCAN+rVV10", "program": "dft", "energy_above_hull_meV_per_atom": 128}, "notes_on_the_results": {"notes": ["By their coarse meshes of k-points, the list's energies can be several meV off.", "The magnetic order is undecided, since the lowest states are too close to rank with confidence. One of them has opposed spins and no net moment, and the values are for another. The spins lie 8.7 Å or more apart and hardly couple, so they would be paramagnetic at all but the lowest temperatures.", "No state is clearly lower than this one, of those found from nine collinear starts. The list's distances and energies, per W, are from rougher runs with fewer k-points, on the structure relaxed from parallel spins. With the full k-points, and relaxed only where that promised a gain, the best other state lies 0.1 meV per W lower. That is so slight that parallel spins are shown by convention. The list leaves out further states, from 0.0 up.", "Other spin states of W were relaxed from the one that is given, of a net 2 μB per W, with any net moment held. They kept its symmetry, so another distortion could lower them. The state without spin polarisation lies 868 meV per W higher, and has no gap, so it may well need such a distortion. Holding a net 4 μB per W in place of 2 costs 2.2 eV with no atom moved, so that wasn't relaxed."]}}